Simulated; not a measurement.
{"formula": "CsCd2Zn2As3", "space_group": "P4mm", "property": "spin–orbit splittings at the band edges", "method": {"name": "r²SCAN with spin–orbit coupling", "program": "dft", "known_error": "In our tests on 11 semiconductors with no atom heavier than tellurium, r²SCAN's split-off energies were typically 5% under the measured ones (in Carrier and Wei, arXiv:cond-mat/0403409), while its gaps are usually too narrow, and its spin splittings have had only one test against measurement (Sakano et al., arXiv:1205.3005)."}, "notes": ["The bands, and so the gap, were made self-consistent with spin–orbit coupling, with no atom moved."], "caution": "Some of these results are doubtful; see the notes after them.", "structure": {"cell": {"a": 4.334, "c": 10.647}, "sites": [["Cs", "1a", 0, 0, 0], ["Cd", "2c", 0.5, 0, 0.3514], ["Zn", "2c", 0.5, 0, 0.6688], ["As", "1a", 0, 0, 0.5263], ["As", "1b", 0.5, 0.5, 0.2044], ["As", "1b", 0.5, 0.5, 0.7899]], "relaxed_in": "r²SCAN+rVV10", "starting_structure": "a calculated one from the Open Quantum Materials Database"}, "values": {"r²SCAN_gap_without_the_coupling_eV": 0.17, "r²SCAN_gap_with_the_coupling_eV": 0.08, "valence_top_at": "Γ", "conduction_bottom_at": "Γ", "valence_spin_splitting_meV": 0, "valence_spin_splitting_coefficient_α_eV_Å": "under 0.05", "conduction_spin_splitting_meV": 0, "conduction_spin_splitting_coefficient_α_eV_Å": "under 0.05"}, "ground_state": {"method": "r²SCAN+rVV10", "program": "dft", "energy_above_hull_meV_per_atom": 21, "magnetic_order": "none"}, "notes_on_the_results": {"notes": ["In so narrow a gap the coupling may have inverted the bands, which this calculation doesn't check.", "Without the coupling, the valence edge at Γ has three levels within 139 meV. With it, the second pair of levels there lies 76 meV lower than the first, and the third 342 meV lower. The closest fit to one threefold level has a split-off energy of 278 meV. That doesn't count as a value, since the coupling may have carried them past the other edge.", "Without the coupling, the conduction edge isn't a threefold level that lies clear of the other bands, so it gets no split-off energy.", "Spins at the valence edge: the band's two branches lie within 1 meV of each other. Near Γ they have no splitting that is linear in k, or one with a coefficient under 0.05 eV Å. The fit gives about 0.012, which is too small to be resolved here.", "Spins at the conduction edge: the band's two branches lie within 1 meV of each other. Near Γ they have no splitting that is linear in k, or one with a coefficient under 0.05 eV Å. The fit gives about 0.047, which is too small to be resolved here.", "The remaining notes are on the crystal's structure and ground state.", "In r²SCAN+rVV10, a gap as narrow as this crystal's is often half the real one, or less."]}, "run_times": {"this_property": ["r²SCAN single point, 2 runs (8 atoms): 9 s (64 k-points) and 12 s (196 k-points) on 4 vCPUs (Intel Xeon).", "r²SCAN single point with band energies, 4 runs (8 atoms, 100 k-points): from 11 s (bands at 4 k-points) to 27 s (bands at 72 k-points) on 4 vCPUs (Intel Xeon), summing to 62 s.", "r²SCAN+SOC single point with band energies (8 atoms, 72 k-points, with a search for the band edges over many further k-points): 46 s on 16 vCPUs (Intel Xeon).", "Together these used 18 vCPU-minutes."]}}